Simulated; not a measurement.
{"formula": "TiSe3", "space_group": "P2_1/m", "property": "band gap", "method": {"name": "HSE06, without phonons or spin–orbit coupling, but for the values that name the coupling", "program": "dft"}, "notes": ["The change that spin–orbit coupling makes to the gap is from HSE06 made self-consistent with it.", "Coordinates of k are in the reciprocal axes of the conventional cell."], "structure": {"cell": {"a": 5.328, "b": 3.551, "c": 9.279, "beta": 97.82}, "sites": [["Ti", "2e", 0.2144, 0.25, 0.3443], ["Se", "2e", 0.0465, 0.25, 0.8203], ["Se", "2e", 0.6132, 0.25, 0.8277], ["Se", "2e", 0.7371, 0.25, 0.4504]], "relaxed_in": "r²SCAN+rVV10", "starting_structure": "a calculated one from the Alexandria database"}, "values": {"band_gap_eV": 0.51, "gap_type": "indirect", "valence_top_at": "Γ", "conduction_bottom_at": "zone-boundary point k = (0.5, 0, 0)", "least_direct_gap_eV": 0.71, "least_direct_gap_at": "zone-boundary point k = (0, 0, 0.5)", "band_gap_with_spin_orbit_eV": 0.46, "least_direct_gap_with_spin_orbit_eV": 0.67}, "ground_state": {"method": "r²SCAN+rVV10", "program": "dft", "energy_above_hull_meV_per_atom": 11, "band_gap_eV": 0.18, "magnetic_order": "none"}, "notes_on_the_results": {"on_the_method": {"known_error": "In our tests on 27 semiconductors to which it gave under 1 eV, HSE06 missed the measured gap by 0.2 eV on average."}}, "run_times": {"this_property": ["HSE06 single point with band energies, 4 runs (8 atoms): from 55 s (80 k-points, bands at 3 k-points) to 2.2 min (70 k-points, bands at 7 k-points) on 16 vCPUs, summing to 6.7 min.", "HSE06 single point, 2 runs (8 atoms): 33 s (70 k-points) and 54 s (80 k-points) on 16 vCPUs (AMD EPYC).", "r²SCAN+SOC single point with band energies (8 atoms, 72 k-points, with a search for the band edges): 4.2 min on 16 vCPUs (Intel Xeon).", "HSE06+SOC single point with band energies, 2 runs (8 atoms, 70 k-points): 18 min (bands at 7 k-points) and 27 min (bands at 1 k-point) on 16 vCPUs.", "r²SCAN single point, 2 runs (8 atoms): 6 s (60 k-points) and 11 s (224 k-points) on 4 vCPUs (AMD EPYC).", "r²SCAN single point with band energies (8 atoms, 140 k-points, bands at 190 k-points): 7 s on 16 vCPUs (AMD EPYC).", "r²SCAN single point with band energies (8 atoms, 140 k-points, bands at 28 k-points): 13 s on 4 vCPUs (AMD EPYC).", "Together these used 16 vCPU-hours."]}}